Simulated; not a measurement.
{"formula": "Ba3GaSb3", "space_group": "Pnma", "property": "spin–orbit splittings at the band edges", "method": {"name": "r²SCAN with spin–orbit coupling", "program": "dft", "known_error": "In our tests on 11 semiconductors with no atom heavier than tellurium, r²SCAN's split-off energies were typically 5% under the measured ones (in Carrier and Wei, arXiv:cond-mat/0403409), while its gaps are usually too narrow, and its spin splittings have had only one test against measurement (Sakano et al., arXiv:1205.3005)."}, "notes": ["The bands, and so the gap, were made self-consistent with spin–orbit coupling, with no atom moved.", "The crystal has an inversion, which with time reversal keeps every level twofold, so no band's spins are split.", "The remaining notes are on the crystal's structure and ground state.", "Without spin–orbit coupling, a narrow gap in r²SCAN+rVV10 of a compound of Sb, Te, Hg or Tl can be too wide as well as too narrow.", "With spin–orbit coupling a gap in r²SCAN+rVV10 is usually too narrow, so it needn't be nearer the real one than the gap without."], "caution": "The crystal's structure or ground state is in some doubt; see the notes after the results.", "values": {"r²SCAN_gap_without_the_coupling_eV": 0.6, "r²SCAN_gap_with_the_coupling_eV": 0.41, "valence_top_at": "Γ", "conduction_bottom_at": "Γ", "valence_spin_splitting_meV": 0, "valence_spin_splitting_coefficient_α_eV_Å": 0, "conduction_spin_splitting_meV": 0, "conduction_spin_splitting_coefficient_α_eV_Å": 0}, "structure": {"cell": {"a": 14.139, "b": 21.175, "c": 7.158}, "sites": [["Ba", "4c", 0.0165, 0.25, 0.176], ["Ba", "4c", 0.2346, 0.25, 0.6995], ["Ba", "8d", 0.0094, 0.0768, 0.7708], ["Ba", "8d", 0.2378, 0.0768, 0.3048], ["Ga", "8d", 0.1264, 0.6634, 0.5153], ["Sb", "4c", 0.2681, 0.25, 0.209], ["Sb", "4c", 0.4809, 0.25, 0.8195], ["Sb", "8d", 0.0126, 0.5897, 0.7304], ["Sb", "8d", 0.241, 0.5898, 0.3014]], "relaxed_in": "r²SCAN+rVV10", "starting_structure": "a calculated one from the Materials Project"}, "ground_state": {"method": "r²SCAN+rVV10", "program": "dft", "energy_above_hull_meV_per_atom": 0, "magnetic_order": "none"}, "notes_on_the_results": {"notes": ["Without the coupling, neither edge is a threefold level that lies clear of the other bands, so no split-off energy is given.", "The remaining notes are on the crystal's structure and ground state.", "The ground state's band edges weren't searched for again with spin–orbit coupling, so its gap with that may be too wide."]}, "run_times": {"this_property": ["r²SCAN single point, 2 runs (56 atoms): 17 s (6 k-points) and 50 s (30 k-points) on 16 vCPUs (AMD EPYC).", "r²SCAN single point with band energies, 2 runs (56 atoms, 12 k-points): 33 s (bands at 4 k-points) and 1.9 min (bands at 39 k-points) on 16 vCPUs (AMD EPYC).", "r²SCAN+SOC single point with band energies (56 atoms, 8 k-points, with a search for the band edges over many further k-points): 3.4 min on 16 vCPUs (AMD EPYC).", "Together these used 1.9 vCPU-hours."]}}